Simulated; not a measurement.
{"formula": "TaNb6Mo", "space_group": "Cmmm", "property": "plasma frequency and Fermi velocity", "method": {"name": "r²SCAN", "program": "The DFT code and BoltzTraP2 26.3.1", "known_error": "In our tests on 28 metals, its plasma frequencies missed the measured ones by 13% in the median and were mostly too high, most of all in the magnets Fe and FeSn, at 1.7 and 2.6 times the measured."}, "notes": ["BoltzTraP2 interpolated the bands from 4421 irreducible k-points. The sums over the Fermi surface are at 300 K, without spin–orbit coupling. The plasma frequency is Drude's, unscreened. All electrons are taken to have one mean free path λ, which isn't calculated. Correlations that make electrons heavier are left out."], "values": {"plasma_frequency_eV": 6.91, "rms_fermi_velocity_1e5_m_per_s": 5.29, "resistivity_times_mean_free_path_1e-16_ohm_m2": 5.88, "lowest_plasma_frequency_eV": 6.09, "highest_plasma_frequency_eV": 7.92, "resistivity_times_mean_free_path_along_best_axis_1e-16_ohm_m2": 4.57, "resistivity_times_mean_free_path_along_worst_axis_1e-16_ohm_m2": 7.19}, "structure": {"cell": {"a": 6.576, "b": 9.246, "c": 4.651}, "sites": [["Ta", "2a", 0, 0, 0], ["Nb", "4e", 0.25, 0.25, 0], ["Nb", "4h", 0.2588, 0, 0.5], ["Nb", "4j", 0, 0.245, 0.5], ["Mo", "2b", 0.5, 0, 0]], "relaxed_in": "r²SCAN", "starting_structure": "a calculated one from the Alexandria database"}, "ground_state": {"method": "r²SCAN", "program": "dft", "energy_above_hull_meV_per_atom": 25, "magnetic_order": "none"}, "notes_on_the_results": {"notes": ["The plasma frequency is 7.92 eV along a, 6.59 along c and 6.09 along b, with a root mean square of 6.91. On their own k-mesh, these sums have 1.15 states per eV and atom at the Fermi level.", "The resistivity times λ is 4.57 × 10⁻¹⁶ Ω m² along a, 6.55 along c and 7.19 along b, with a harmonic mean of 5.88."]}, "run_times": {"this_property": ["r²SCAN single point with band energies (8 atoms, 288 k-points, bands at 96 k-points): 18 s on 4 vCPUs (AMD EPYC).", "r²SCAN single point with band energies, 11 runs (8 atoms, 288 k-points): from 10 s (bands at 244 k-points) to 24 s (bands at 1,474 k-points) on 16 vCPUs (AMD EPYC), summing to 2.8 min.", "BoltzTraP2, band interpolation and Boltzmann transport, 4 runs (8 atoms): from 9 s (9 bands, 96 irreducible k-points) to 23 s (10 bands, 1,658 irreducible k-points) on 4 vCPUs (AMD EPYC), summing to 55 s.", "BoltzTraP2, band interpolation and Boltzmann transport (8 atoms, 10 bands, 4,421 irreducible k-points): 61 s on 32 vCPUs (AMD EPYC).", "Together these used 83 vCPU-minutes."]}}